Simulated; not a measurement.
{"formula": "Cu4CrTe4", "space_group": "I-42m", "property": "Bader charges", "method": {"name": "r²SCAN, with Bader's analysis of the density", "program": "our DFT code", "known_error": "In our tests on over 100 crystals, our DFT code's and VASP's mean charges of an element differed by 0.01 e in the median, and by about 0.3 e at most, in perchlorates, where our DFT code's match a calculation with all the electrons."}, "notes": ["A Bader charge is not an oxidation state: in a salt it's usually smaller, and in an alloy it also counts how the atoms share the space.", "Our own script averages the atoms' charges, and gives any maximum of the density on a bond between two like atoms of a non-metal or metalloid to those atoms.", "Electrons between the atoms, as in an electride, count as an atom's unless the density has a maximum there.", "The values leave out spin–orbit coupling.", "The remaining notes are on the crystal's structure and ground state.", "r²SCAN can give a metal moments that are too large, or that the real one lacks, and can choose the wrong order."], "values": {"mean_charges_e": {"Cu": 0.19, "Cr": 0.91, "Te": -0.42}, "mean_basin_volumes_Å3": {"Cu": 16.1, "Cr": 13.2, "Te": 33.2}}, "structure": {"cell": {"a": 5.91, "c": 12.052}, "sites": [["Cu", "4c", 0, 0.5, 0], ["Cu", "4e", 0, 0, 0.2324], ["Cr", "2a", 0, 0, 0], ["Te", "8i", 0.2372, 0.2372, 0.3738]], "relaxed_in": "r²SCAN", "starting_structure": "a calculated one from the Alexandria database"}, "ground_state": {"method": "r²SCAN", "program": "our DFT code", "energy_above_hull_meV_per_atom": 85, "magnetic_order": "ferromagnetic"}, "run_times": {"this_property": ["Our DFT code, r²SCAN single point with Bader charges (9 atoms, 576 k-points, spin-polarised): 33 s on 16 vCPUs (AMD EPYC)."]}}